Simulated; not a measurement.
{"formula": "Rb3PaS4", "space_group": "Cmmm", "property": "effective masses", "method": {"name": "r²SCAN+rVV10 without spin–orbit coupling or phonons, as the bare bands' conductivity masses, averaged over each edge's carriers at 300 K", "program": "The DFT code and BoltzTraP2 26.3.1"}, "notes": ["A carrier's mass is the harmonic mean over directions.", "The distance to the next band is the least at one k-point, among the states within 0.1 eV of the edge.", "Values are capped at 50 mₑ. A heavier mass is only rough, and the interpolation's noise can make it far too light.", "In reality an actinide's 5f bands are much changed by spin–orbit coupling and by correlation, which are left out, so the figures for any edge that is made of them are only a rough guide.", "Coordinates of k are in the reciprocal axes of the conventional cell.", "The remaining notes are on the crystal's structure and ground state.", "Few compounds of Pa have been made, so a missing competing phase is likelier than usual.", "The gap in r²SCAN+rVV10 is typically 20 to 30% too narrow, by our tests.", "With spin–orbit coupling a gap in r²SCAN+rVV10 is usually too narrow, so it needn't be nearer the real one than the gap without."], "caution": "Some of these results are doubtful; see the notes after them.", "structure": {"cell": {"a": 9.187, "b": 12.839, "c": 4.231}, "sites": [["Rb", "2a", 0, 0, 0], ["Rb", "4f", 0.25, 0.25, 0.5], ["Pa", "2b", 0.5, 0, 0], ["S", "4h", 0.3048, 0, 0.5], ["S", "4i", 0, 0.302, 0]], "relaxed_in": "r²SCAN+rVV10", "starting_structure": "a calculated one from the Open Quantum Materials Database"}, "values": {"electron_mass_mₑ": 7.9, "electron_masses_by_direction_mₑ": {"along c": 2.9, "along a": 37, "along b": "over 50"}, "electron_density_of_states_mass_mₑ": 18, "effective_density_of_conduction_states_at_300_K_per_cm3": 1.8e+21, "conduction_bottom_at": "zone-boundary point k = (0.5, 0.5, 0.5)", "distance_to_the_next_conduction_band_eV": 0.0, "hole_mass_mₑ": 1.3, "hole_masses_by_direction_mₑ": {"along c": 1.1, "along b": 1.2, "along a": 1.8}, "hole_density_of_states_mass_mₑ": 1.3, "effective_density_of_valence_states_at_300_K_per_cm3": 3.5e+19, "valence_top_at": "zone-boundary point k = (0, 1, 0)", "distance_to_the_next_valence_band_eV": 0.33}, "ground_state": {"method": "r²SCAN+rVV10", "program": "dft", "energy_above_hull_meV_per_atom": 43, "magnetic_order": "none"}, "notes_on_the_results": {"notes": ["Electrons, whose edge lies at the zone-boundary point k = (0.5, 0.5, 0.5): 2.85 mₑ along c, 37.0 along a and 2000 along b, with a harmonic mean of 7.93. Their density-of-states mass, with all bands and valleys, is 17.5 mₑ. Two bands meet at the edge, to within 5 meV.", "The remaining notes are on the crystal's structure and ground state.", "The crystal lies 43 meV per atom above another structure of this formula, one built by analogy with a form of Rb₃US₄, in space group P2/c."], "on_the_method": {"known_error": "We have no test on bands as narrow as its electrons', whose masses depend strongly on the functional, and whose real carriers often hop as small polarons."}}, "run_times": {"this_property": ["r²SCAN+rVV10 single point with band energies, 3 runs (8 atoms, 40 k-points): from 12 s (bands at 33 k-points) to 15 s (bands at 48 k-points) on 4 vCPUs (Intel Xeon), summing to 40 s.", "r²SCAN+rVV10 single point with band energies, 3 runs (8 atoms, 40 k-points): from 6 s to 7 s (both of those: bands at 320 k-points) on 16 vCPUs (AMD EPYC), summing to 20 s.", "BoltzTraP2, band interpolation and Boltzmann transport (8 atoms, 6 bands, 327 irreducible k-points): 7 s on 4 vCPUs (Intel Xeon).", "Together these used 8.5 vCPU-minutes."]}}